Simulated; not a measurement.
{"formula": "Ni2NbSn", "space_group": "Fm-3m", "property": "sound speeds, the Debye temperature, and rough estimates of the thermal conductivity", "method": {"name": "Christoffel's equation for sound, starting from the crystal as relaxed in PBE", "program": "dft", "run_in": "PBE", "by_quantity": ["Debye temperature, longitudinal speed of sound, transverse speed of sound: PBE, from the elastic constants"], "in_general": "The elastic constants, from strained cells in the ground state's own method, give the speeds and the Debye temperature. Cahill's model gives the conductivity of a glass, and Slack's formula a rough one for the crystal, with no scattering calculated and the anharmonicity guessed from Poisson's ratio. In our test on 51 measured crystals, with r²SCAN's elastic constants, Slack's was typically off by a factor of 2.6, either way. The ground state's own program gives the stresses. Our own scripts fit the elastic constants to them, and apply the published formulas."}, "structure": {"cell": {"a": 6.2}, "sites": [["Ni", "8c", 0.25, 0.25, 0.25], ["Nb", "4a", 0, 0, 0], ["Sn", "4b", 0.5, 0.5, 0.5]], "relaxed_in": "PBE", "starting_structure": "a measured one from the Crystallography Open Database"}, "values": {"longitudinal_sound_speed_of_a_polycrystal_in_km/s": 4.91, "shear_sound_speed_of_a_polycrystal_in_km/s": 1.98, "Debye_mean_of_the_sound_speeds_in_km/s": 2.14, "highest_sound_speed_in_any_direction_in_km/s": 5.45, "lowest_sound_speed_in_any_direction_in_km/s": 1.11, "acoustic_impedance_of_a_polycrystal_in_MRayl": 45.0, "Debye_temperature_from_the_elastic_constants_in_K": 259, "least_lattice_thermal_conductivity_at_300_K_by_Cahill's_model_in_W/(m_K)": 0.74, "lattice_thermal_conductivity_at_300_K_by_Slack's_formula_in_W/(m_K)": null}, "notes_on_the_results": {"notes": ["Sound, from the elastic constants by the DFT code's PBE: in a polycrystal 4.91 km/s lengthwise and 1.98 in shear, from a bulk modulus of 173 GPa, a shear modulus of 36.1 GPa and a density of 9.17 g/cm³. Its acoustic impedance is 45.0 MRayl.", "The three waves' speeds in km/s are 4.52, 2.85 and 2.85 along a. Over all directions they range from 1.11 to 5.45.", "Debye temperature: 259 K, from a mean speed of 2.14 km/s, which is over the single crystal's directions and weights the slowest waves most.", "Cahill's model gives 0.74 W/(m K) at 300 K for the conductivity that its lattice would have as a glass, which is roughly the least that it could have.", "In PBE it is a metal, whose electrons carry and scatter heat, so Slack's estimate is left out."]}, "run_times": {"this_calculation": ["PBE relaxation in a fixed cell for the elastic constants, 2 runs (4 atoms, 17×17×17 k-mesh, 3 steps): 22 to 24 s each on 16 vCPUs (Intel Xeon)."]}}